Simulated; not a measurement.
{"formula": "Sr2Ir4ZnSb3", "space_group": "P-4m2", "property": "Mössbauer parameters", "of": {"nucleus": "193Ir"}, "method": {"name": "r²SCAN", "program": "dft", "known_error": "These runs use's own PAW data, which differ from the ground state's."}, "notes": ["Spin–orbit coupling is left out, which can move the gradients at and beside Ir and Sb. In our tests it moved some heavy elements' by next to nothing, and Bi's in Bi₂Se₃ by over half.", "The line was fitted to shifts from −2.26 to +0.26 mm/s, so one outside that range may be further off."], "values": {"sites": {"Ir1": {"isomer_shift_mm_per_s": -1.21, "quadrupole_splitting_mm_per_s": -0.97, "Vzz_1e21_V_per_m2": -6.29, "asymmetry": 0, "Vzz_axis": "along c"}, "Ir2": {"isomer_shift_mm_per_s": -1.26, "quadrupole_splitting_mm_per_s": -0.9, "Vzz_1e21_V_per_m2": -5.83, "asymmetry": 0, "Vzz_axis": "along c"}, "Ir3": {"isomer_shift_mm_per_s": 0.3, "quadrupole_splitting_mm_per_s": 3.31, "Vzz_1e21_V_per_m2": 21.1, "asymmetry": 0.32, "Vzz_axis": "at right angles to c"}}, "mean_isomer_shift_mm_per_s": -0.47}, "structure": {"cell": {"a": 4.403, "c": 10.893}, "sites": [["Sr", "2g", 0, 0.5, 0.2575], ["Ir", "1a", 0, 0, 0], ["Ir", "1b", 0.5, 0.5, 0], ["Ir", "2g", 0, 0.5, 0.627], ["Zn", "1c", 0.5, 0.5, 0.5], ["Sb", "1d", 0, 0, 0.5], ["Sb", "2g", 0, 0.5, 0.8645]], "relaxed_in": "r²SCAN", "starting_structure": "a calculated one from the Alexandria database"}, "ground_state": {"method": "r²SCAN", "program": "dft", "energy_above_hull_meV_per_atom": 27, "magnetic_order": "none"}, "notes_on_the_results": {"notes": ["The parameters are for atoms at rest. Velocities are for the γ ray of 73 keV. The splitting has the sign of eQVzz, for the ground level's tabulated quadrupole moment Q of +751 mb (Stone, IAEA, INDC(NDS)-0833, 2021). A site's number counts its element's sites in the structure's order.", "By Löwdin's projections in the DFT code, Ir1's d orbitals hold 8.21 electrons, and dxy + dx²−y² − (dxz + dyz)/2 − dz² is −0.20, with z along the axis of Vzz; Ir2's d orbitals hold 8.20 electrons, and dxy + dx²−y² − (dxz + dyz)/2 − dz² is −0.14, with z along the axis of Vzz; Ir3's d orbitals hold 8.40 electrons, and dxy + dx²−y² − (dxz + dyz)/2 − dz² is −0.13, with z along the axis of Vzz. These counts move charge from anions to cations, so they compare only between sites with like neighbours, and to about 0.03 electron. A positive imbalance makes Vzz more positive, but uneven p orbitals, which aren't counted, often outweigh it.", "The isomer shift is against Ir metal, from the density at the nucleus by a straight line that is fitted to the measured shifts of 7 sites. So few sites make the known error itself unsure, and five of them are complex ions, which we calculated in salts of our own choice."]}, "run_times": {"this_property": ["r²SCAN single point with electric field gradients (10 atoms, 1,960 k-points): 2.2 min on 4 vCPUs (Intel Xeon).", "r²SCAN single point with electric field gradients on a coarser k-mesh as a check (10 atoms, 864 k-points): 1.7 min on 4 vCPUs (Intel Xeon).", "r²SCAN single point (10 atoms, 384 k-points): 45 s on 4 vCPUs (AMD EPYC).", "Together these used 18 vCPU-minutes."]}}